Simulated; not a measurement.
{"material": "amorphous Ge₀.₉Ta₀.₁O₁.₇₆N₀.₂ on GaN", "family": "amorphous insulators on GaN and silicon carbide", "design": {"channel": "GaN", "host": "Ge", "guest": "Ta", "share": 0.1, "nitrogen": 0.1}, "what": "one periodic stack of amorphous Ge₀.₉Ta₀.₁O₁.₇₆N₀.₂ and GaN(0001), with two interfaces", "formula": "Ga120Ta4Ge36H18N128O79", "method": "Quenched from the melt with the learned potential PET-MAD, and partly relaxed in r²SCAN with the channel's inner planes held. The barriers use this stack's line-up, HSE06 edges for the channel, and dielectric-dependent PBE0 edges for the vibrating glass. The channel is two mirrored halves, whose backs are capped with hydrogen and face each other across a gap.", "check_against_measurements": {"summary": "Barriers for holes were compared with 18 photoemission values from three groups, mostly of simple oxides on GaN. A change of insulator within one group's values was 0.63 eV off, against 1.03 eV for predicting no change, but among the metal oxides alone it was hardly better than predicting no change. Barriers for electrons failed the same check (1.6 eV off, no better than no change), and oxynitrides, the interface's own dipole and the other properties are unchecked.", "properties": {"barrier for holes": {"bar": "missed, with an error in a change of 0.63 eV, where 0.5 was allowed and predicting no change gives 1.03", "least_change_taken_as_resolved": "0.65 eV"}}, "failed": {"barrier for electrons": "an error in a change of 1.63 eV, against a bar of 0.50 and 1.60 for predicting no change"}}, "caveats": ["By our own rule, a cell is partly crystallised if its cations' strongest Bragg peak is over half a perfect crystal's. Glassy ones have 0.15 to 0.4 of it, and some lie between.", "The hybrid's gaps of these glasses can miss those of real films by about 2 eV either way. Silica's is 9.9 eV against a measured 8.9 (Afanas'ev and Stesmans, 2000), and MgO's barriers on GaN are 2.3 eV for holes and 0.1 for electrons, against a measured 1.2 and 2.8 (Supardan and colleagues, 2019)."], "caution": "Some of these results are doubtful; see the notes after them.", "quench_ps": 14.1, "partly_crystallised": false, "strongest_bragg_peak_of_the_cations": 0.254, "barriers_ev": {"electrons": 0.91, "holes": 1.691}, "r2scan_gap_at_one_k_point_ev": 0.792, "largest_force_left_ev_angstrom": 0.659, "structure_from_learned_potential": {"lattice_angstrom": [[9.567, 5.524, 0.0], [-9.567, 5.524, 0.0], [0.0, 0.0, 48.49]], "sites_fractional": [["Ga", 0.008, 0.5043, 0.5767], ["Ga", 0.163, 0.829, 0.5783], ["Ga", 0.9988, 0.995, 0.5779], ["Ga", 0.1615, 0.3226, 0.5754], ["Ga", 0.3329, 0.6669, 0.5747], ["Ga", 0.3358, 0.1682, 0.5794], ["Ga", 0.5025, 0.508, 0.5756], ["Ga", 0.6713, 0.8423, 0.5794], ["Ga", 0.499, 0.9929, 0.5818], ["Ga", 0.6662, 0.3348, 0.576], ["Ga", 0.8387, 0.6685, 0.5788], ["Ga", 0.8327, 0.1718, 0.576], ["N", 0.1681, 0.6686, 0.5637], ["N", 0.335, 0.9986, 0.5683], ["N", 0.168, 0.1588, 0.565], ["N", 0.3293, 0.4945, 0.5652], ["N", 0.5046, 0.8349, 0.5653], ["N", 0.5001, 0.3379, 0.5655], ["N", 0.6738, 0.6751, 0.5662], ["N", 0.8362, 0.0066, 0.5659], ["N", 0.6618, 0.1635, 0.5665], ["N", 0.8369, 0.5, 0.5659], ["N", 0.0005, 0.8302, 0.5642], ["N", 0.9988, 0.335, 0.5641], ["Ga", 0.1664, 0.6674, 0.5238], ["Ga", 0.3336, 0.9994, 0.526], ["Ga", 0.1669, 0.1645, 0.5246], ["Ga", 0.3327, 0.4992, 0.5241], ["Ga", 0.5018, 0.8349, 0.5248], ["Ga", 0.4992, 0.3332, 0.5245], ["Ga", 0.669, 0.669, 0.5249], ["Ga", 0.8339, 0.0003, 0.5248], ["Ga", 0.6651, 0.1651, 0.5249], ["Ga", 0.8344, 0.5007, 0.5247], ["Ga", 0.0003, 0.8327, 0.5245], ["Ga", 0.9996, 0.3339, 0.5238], ["N", 0.0, 0.5, 0.5119], ["N", 0.1667, 0.8333, 0.5119], ["N", 0.0, 0.0, 0.5119], ["N", 0.1667, 0.3333, 0.5119], ["N", 0.3333, 0.6667, 0.5119], ["N", 0.3333, 0.1667, 0.5119], ["N", 0.5, 0.5, 0.5119], ["N", 0.6667, 0.8333, 0.5119], ["N", 0.5, 0.0, 0.5119], ["N", 0.6667, 0.3333, 0.5119], ["N", 0.8333, 0.6667, 0.5119], ["N", 0.8333, 0.1667, 0.5119], ["Ga", 0.0, 0.5, 0.4715], ["Ga", 0.1667, 0.8333, 0.4715], ["Ga", 0.0, 0.0, 0.4715], ["Ga", 0.1667, 0.3333, 0.4715], ["Ga", 0.3333, 0.6667, 0.4715], ["Ga", 0.3333, 0.1667, 0.4715], ["Ga", 0.5, 0.5, 0.4715], ["Ga", 0.6667, 0.8333, 0.4715], ["Ga", 0.5, 0.0, 0.4715], ["Ga", 0.6667, 0.3333, 0.4715], ["Ga", 0.8333, 0.6667, 0.4715], ["Ga", 0.8333, 0.1667, 0.4715], ["N", 0.1667, 0.6667, 0.4583], ["N", 0.3333, 1.0, 0.4583], ["N", 0.1667, 0.1667, 0.4583], ["N", 0.3333, 0.5, 0.4583], ["N", 0.5, 0.8333, 0.4583], ["N", 0.5, 0.3333, 0.4583], ["N", 0.6667, 0.6667, 0.4583], ["N", 0.8333, 1.0, 0.4583], ["N", 0.6667, 0.1667, 0.4583], ["N", 0.8333, 0.5, 0.4583], ["N", 0.0, 0.8333, 0.4583], ["N", 1.0, 0.3333, 0.4583], ["Ga", 0.1667, 0.6667, 0.4179], ["Ga", 0.3333, 1.0, 0.4179], ["Ga", 0.1667, 0.1667, 0.4179], ["Ga", 0.3333, 0.5, 0.4179], ["Ga", 0.5, 0.8333, 0.4179], ["Ga", 0.5, 0.3333, 0.4179], ["Ga", 0.6667, 0.6667, 0.4179], ["Ga", 0.8333, 1.0, 0.4179], ["Ga", 0.6667, 0.1667, 0.4179], ["Ga", 0.8333, 0.5, 0.4179], ["Ga", 0.0, 0.8333, 0.4179], ["Ga", 1.0, 0.3333, 0.4179], ["N", 0.0, 0.5, 0.4047], ["N", 0.1667, 0.8333, 0.4047], ["N", 0.0, 0.0, 0.4047], ["N", 0.1667, 0.3333, 0.4047], ["N", 0.3333, 0.6667, 0.4047], ["N", 0.3333, 0.1667, 0.4047], ["N", 0.5, 0.5, 0.4047], ["N", 0.6667, 0.8333, 0.4047], ["N", 0.5, 0.0, 0.4047], ["N", 0.6667, 0.3333, 0.4047], ["N", 0.8333, 0.6667, 0.4047], ["N", 0.8333, 0.1667, 0.4047], ["Ga", 0.0, 0.5, 0.3644], ["Ga", 0.1667, 0.8333, 0.3644], ["Ga", 0.0, 0.0, 0.3644], ["Ga", 0.1667, 0.3333, 0.3644], ["Ga", 0.3333, 0.6667, 0.3644], ["Ga", 0.3333, 0.1667, 0.3644], ["Ga", 0.5, 0.5, 0.3644], ["Ga", 0.6667, 0.8333, 0.3644], ["Ga", 0.5, 0.0, 0.3644], ["Ga", 0.6667, 0.3333, 0.3644], ["Ga", 0.8333, 0.6667, 0.3644], ["Ga", 0.8333, 0.1667, 0.3644], ["N", 0.1667, 0.6667, 0.3512], ["N", 0.3333, 1.0, 0.3512], ["N", 0.1667, 0.1667, 0.3512], ["N", 0.3333, 0.5, 0.3512], ["N", 0.5, 0.8333, 0.3512], ["N", 0.5, 0.3333, 0.3512], ["N", 0.6667, 0.6667, 0.3512], ["N", 0.8333, 1.0, 0.3512], ["N", 0.6667, 0.1667, 0.3512], ["N", 0.8333, 0.5, 0.3512], ["N", 0.0, 0.8333, 0.3512], ["N", 1.0, 0.3333, 0.3512], ["H", 0.3333, 1.0, 0.3301], ["H", 0.1667, 0.1667, 0.3301], ["H", 0.3333, 0.5, 0.3301], ["H", 0.5, 0.8333, 0.3301], ["H", 0.6667, 0.6667, 0.3301], ["H", 0.6667, 0.1667, 0.3301], ["H", 0.8333, 0.5, 0.3301], ["H", 0.0, 0.8333, 0.3301], ["H", 1.0, 0.3333, 0.3301], ["Ga", 0.0018, 0.5092, 0.0012], ["Ga", 0.1652, 0.8352, 0.0032], ["Ga", 0.9973, 0.0045, 0.0024], ["Ga", 0.1695, 0.339, 0.0013], ["Ga", 0.334, 0.6707, 0.0015], ["Ga", 0.3305, 0.1684, 0.0028], ["Ga", 0.5011, 0.5049, 0.0021], ["Ga", 0.6666, 0.8386, 0.0029], ["Ga", 0.4994, 0.0051, 0.0005], ["Ga", 0.6714, 0.337, 0.9983], ["Ga", 0.8335, 0.6698, 0.0019], ["Ga", 0.8314, 0.1713, 0.0013], ["N", 0.1675, 0.6704, 0.0137], ["N", 0.332, 0.0026, 0.0138], ["N", 0.1642, 0.1693, 0.0137], ["N", 0.3355, 0.5042, 0.0141], ["N", 0.5006, 0.8389, 0.0127], ["N", 0.5023, 0.3363, 0.0107], ["N", 0.667, 0.6711, 0.0134], ["N", 0.8325, 0.0046, 0.0137], ["N", 0.6651, 0.171, 0.0129], ["N", 0.8325, 0.5028, 0.0131], ["N", 0.999, 0.8382, 0.013], ["N", 0.001, 0.3397, 0.0118], ["Ga", 0.1668, 0.6665, 0.0546], ["Ga", 0.3338, 0.0002, 0.0546], ["Ga", 0.1664, 0.1672, 0.0547], ["Ga", 0.3335, 0.5005, 0.0545], ["Ga", 0.4997, 0.8342, 0.0542], ["Ga", 0.5014, 0.3339, 0.0538], ["Ga", 0.6668, 0.6671, 0.0546], ["Ga", 0.8333, 0.0009, 0.0547], ["Ga", 0.6662, 0.1674, 0.0538], ["Ga", 0.8329, 0.4995, 0.0541], ["Ga", 0.9998, 0.8339, 0.0546], ["Ga", 0.0002, 0.3342, 0.0538], ["N", 0.0, 0.5, 0.0668], ["N", 0.1667, 0.8333, 0.0668], ["N", 0.0, 0.0, 0.0668], ["N", 0.1667, 0.3333, 0.0668], ["N", 0.3333, 0.6667, 0.0668], ["N", 0.3333, 0.1667, 0.0668], ["N", 0.5, 0.5, 0.0668], ["N", 0.6667, 0.8333, 0.0668], ["N", 0.5, 0.0, 0.0668], ["N", 0.6667, 0.3333, 0.0668], ["N", 0.8333, 0.6667, 0.0668], ["N", 0.8333, 0.1667, 0.0668], ["Ga", 0.0, 0.5, 0.1071], ["Ga", 0.1667, 0.8333, 0.1071], ["Ga", 0.0, 0.0, 0.1071], ["Ga", 0.1667, 0.3333, 0.1071], ["Ga", 0.3333, 0.6667, 0.1071], ["Ga", 0.3333, 0.1667, 0.1071], ["Ga", 0.5, 0.5, 0.1071], ["Ga", 0.6667, 0.8333, 0.1071], ["Ga", 0.5, 0.0, 0.1071], ["Ga", 0.6667, 0.3333, 0.1071], ["Ga", 0.8333, 0.6667, 0.1071], ["Ga", 0.8333, 0.1667, 0.1071], ["N", 0.1667, 0.6667, 0.1203], ["N", 0.3333, 1.0, 0.1203], ["N", 0.1667, 0.1667, 0.1203], ["N", 0.3333, 0.5, 0.1203], ["N", 0.5, 0.8333, 0.1203], ["N", 0.5, 0.3333, 0.1203], ["N", 0.6667, 0.6667, 0.1203], ["N", 0.8333, 1.0, 0.1203], ["N", 0.6667, 0.1667, 0.1203], ["N", 0.8333, 0.5, 0.1203], ["N", 0.0, 0.8333, 0.1203], ["N", 1.0, 0.3333, 0.1203], ["Ga", 0.1667, 0.6667, 0.1607], ["Ga", 0.3333, 1.0, 0.1607], ["Ga", 0.1667, 0.1667, 0.1607], ["Ga", 0.3333, 0.5, 0.1607], ["Ga", 0.5, 0.8333, 0.1607], ["Ga", 0.5, 0.3333, 0.1607], ["Ga", 0.6667, 0.6667, 0.1607], ["Ga", 0.8333, 1.0, 0.1607], ["Ga", 0.6667, 0.1667, 0.1607], ["Ga", 0.8333, 0.5, 0.1607], ["Ga", 0.0, 0.8333, 0.1607], ["Ga", 1.0, 0.3333, 0.1607], ["N", 0.0, 0.5, 0.1739], ["N", 0.1667, 0.8333, 0.1739], ["N", 0.0, 0.0, 0.1739], ["N", 0.1667, 0.3333, 0.1739], ["N", 0.3333, 0.6667, 0.1739], ["N", 0.3333, 0.1667, 0.1739], ["N", 0.5, 0.5, 0.1739], ["N", 0.6667, 0.8333, 0.1739], ["N", 0.5, 0.0, 0.1739], ["N", 0.6667, 0.3333, 0.1739], ["N", 0.8333, 0.6667, 0.1739], ["N", 0.8333, 0.1667, 0.1739], ["Ga", 0.0, 0.5, 0.2142], ["Ga", 0.1667, 0.8333, 0.2142], ["Ga", 0.0, 0.0, 0.2142], ["Ga", 0.1667, 0.3333, 0.2142], ["Ga", 0.3333, 0.6667, 0.2142], ["Ga", 0.3333, 0.1667, 0.2142], ["Ga", 0.5, 0.5, 0.2142], ["Ga", 0.6667, 0.8333, 0.2142], ["Ga", 0.5, 0.0, 0.2142], ["Ga", 0.6667, 0.3333, 0.2142], ["Ga", 0.8333, 0.6667, 0.2142], ["Ga", 0.8333, 0.1667, 0.2142], ["N", 0.1667, 0.6667, 0.2274], ["N", 0.3333, 1.0, 0.2274], ["N", 0.1667, 0.1667, 0.2274], ["N", 0.3333, 0.5, 0.2274], ["N", 0.5, 0.8333, 0.2274], ["N", 0.5, 0.3333, 0.2274], ["N", 0.6667, 0.6667, 0.2274], ["N", 0.8333, 1.0, 0.2274], ["N", 0.6667, 0.1667, 0.2274], ["N", 0.8333, 0.5, 0.2274], ["N", 0.0, 0.8333, 0.2274], ["N", 1.0, 0.3333, 0.2274], ["H", 0.3333, 1.0, 0.2485], ["H", 0.1667, 0.1667, 0.2485], ["H", 0.3333, 0.5, 0.2485], ["H", 0.5, 0.8333, 0.2485], ["H", 0.6667, 0.6667, 0.2485], ["H", 0.6667, 0.1667, 0.2485], ["H", 0.8333, 0.5, 0.2485], ["H", 0.0, 0.8333, 0.2485], ["H", 1.0, 0.3333, 0.2485], ["O", 0.2726, 0.2317, 0.6792], ["O", 0.2283, 0.3077, 0.7951], ["N", 0.43, 0.5051, 0.8391], ["O", 0.0165, 0.8391, 0.9185], ["O", 0.9986, 0.1601, 0.7683], ["O", 0.2335, 0.9041, 0.6973], ["Ge", 0.1524, 0.9876, 0.9024], ["Ge", 0.4413, 0.0976, 0.8257], ["O", 0.7341, 0.1501, 0.7545], ["O", 0.1081, 0.7684, 0.6147], ["O", 0.5549, 0.2632, 0.8398], ["O", 0.7018, 0.8483, 0.9607], ["Ge", 0.1634, 0.5788, 0.8371], ["Ge", 0.6868, 0.6851, 0.9483], ["O", 0.2571, 0.2683, 0.7369], ["O", 0.2858, 0.1262, 0.9628], ["O", 0.8426, 0.2024, 0.8078], ["Ge", 0.6568, 0.3064, 0.8694], ["N", 0.1284, 0.5092, 0.8723], ["O", 0.8686, 0.4622, 0.6558], ["O", 0.4667, 0.9322, 0.6804], ["O", 0.4885, 0.741, 0.6584], ["O", 0.993, 0.7663, 0.6692], ["O", 0.8111, 0.1548, 0.9628], ["O", 0.5358, 0.0794, 0.7984], ["O", 0.2616, 0.6953, 0.721], ["O", 0.3086, 0.5168, 0.9142], ["O", 0.396, 0.9716, 0.8511], ["O", 0.8917, 0.6682, 0.7848], ["O", 0.8616, 0.6902, 0.8659], ["Ge", 0.9855, 0.0574, 0.7391], ["Ge", 0.1301, 0.0332, 0.8343], ["Ge", 0.5594, 0.1591, 0.6965], ["Ge", 0.8811, 0.1035, 0.6791], ["O", 0.2957, 0.5179, 0.7568], ["Ge", 0.4851, 0.269, 0.6389], ["O", 0.5489, 0.4356, 0.6554], ["O", 0.1631, 0.6933, 0.9174], ["Ge", 0.2861, 0.1611, 0.7134], ["O", 0.0227, 0.281, 0.6645], ["O", 0.6335, 0.9387, 0.8584], ["Ge", 0.6676, 0.5825, 0.6366], ["O", 0.6251, 0.4239, 0.8885], ["Ge", 0.7643, 0.5945, 0.8942], ["O", 0.0872, 0.2509, 0.6102], ["O", 0.7209, 0.0549, 0.664], ["Ge", 0.8333, 0.8868, 0.6372], ["O", 0.8987, 0.1999, 0.8705], ["Ge", 0.7087, 0.1925, 0.7876], ["O", 0.6946, 0.3452, 0.959], ["N", 0.4508, 0.1773, 0.7196], ["Ta", 0.6748, 0.4927, 0.7838], ["Ge", 0.2973, 0.792, 0.6901], ["O", 0.0086, 0.4185, 0.7354], ["Ge", 0.8202, 0.023, 0.9465], ["N", 0.1009, 0.0182, 0.7181], ["Ge", 0.9518, 0.3724, 0.8809], ["O", 0.2838, 0.0879, 0.8152], ["O", 0.4842, 0.4002, 0.7769], ["Ge", 0.4034, 0.6119, 0.6336], ["O", 0.6915, 0.6805, 0.9124], ["O", 0.5159, 0.5501, 0.9602], ["O", 0.183, 0.6756, 0.6642], ["O", 0.0576, 0.6546, 0.8297], ["Ge", 0.2476, 0.6216, 0.8995], ["O", 0.0541, 0.1391, 0.8327], ["O", 0.4004, 0.7716, 0.8893], ["Ge", 0.3244, 0.9921, 0.9496], ["Ge", 0.4465, 0.8475, 0.8569], ["O", 0.0455, 0.5004, 0.6166], ["Ge", 0.8712, 0.737, 0.7525], ["O", 0.7281, 0.3599, 0.7816], ["O", 0.9905, 0.8789, 0.8203], ["O", 0.0993, 0.4365, 0.815], ["O", 0.6388, 0.1624, 0.8887], ["O", 0.527, 0.5759, 0.6147], ["Ge", 0.3352, 0.5147, 0.9495], ["O", 0.7339, 0.7316, 0.6566], ["O", 0.1531, 0.142, 0.9128], ["Ge", 0.2127, 0.3476, 0.6745], ["O", 0.7146, 0.5528, 0.8212], ["Ge", 0.8471, 0.4179, 0.9408], ["O", 0.9518, 0.9124, 0.6123], ["O", 0.991, 0.5498, 0.9609], ["O", 0.6419, 0.3307, 0.6152], ["O", 0.9135, 0.345, 0.9171], ["O", 0.3394, 0.712, 0.8332], ["Ge", 0.0209, 0.3372, 0.6281], ["Ge", 0.0408, 0.7099, 0.9373], ["Ta", 0.0388, 0.247, 0.8043], ["O", 0.8168, 0.6157, 0.6175], ["O", 0.3326, 0.6785, 0.612], ["N", 0.4752, 0.5683, 0.8206], ["O", 0.3118, 0.0046, 0.914], ["Ge", 0.7428, 0.303, 0.6417], ["O", 0.3428, 0.1957, 0.6181], ["Ge", 0.1929, 0.5177, 0.7292], ["O", 0.3274, 0.6532, 0.9635], ["Ta", 0.9104, 0.6889, 0.8277], ["O", 0.5064, 0.9864, 0.6204], ["O", 0.247, 0.4666, 0.6998], ["Ta", 0.0241, 0.6518, 0.644], ["Ge", 0.7329, 0.0717, 0.8828], ["O", 0.4748, 0.0086, 0.9621], ["O", 0.6915, 0.8919, 0.6194], ["O", 0.828, 0.6803, 0.963], ["Ge", 0.3226, 0.3772, 0.7654], ["O", 0.7442, 0.2517, 0.7033], ["N", 0.9127, 0.1342, 0.715], ["Ge", 0.0582, 0.8521, 0.7017], ["O", 0.6993, 0.5964, 0.7506], ["O", 0.8741, 0.5664, 0.9181], ["Ge", 0.1637, 0.1769, 0.9481], ["O", 0.9899, 0.0431, 0.9602], ["O", 0.7728, 0.9989, 0.9118], ["Ge", 0.8564, 0.2517, 0.7293], ["O", 0.8378, 0.4133, 0.8624], ["O", 0.2701, 0.4462, 0.6442], ["O", 0.1669, 0.8394, 0.9628], ["N", 0.2099, 0.3426, 0.9621], ["O", 0.9353, 0.9968, 0.6644], ["O", 0.1492, 0.9838, 0.8671], ["N", 0.5762, 0.2023, 0.66], ["Ge", 0.5609, 0.9219, 0.6476], ["O", 0.8339, 0.2368, 0.6211], ["O", 0.8655, 0.8907, 0.7529], ["O", 0.966, 0.7188, 0.7259]]}, "structure_after_r2scan": {"lattice_angstrom": [[9.567, 5.524, 0.0], [-9.567, 5.524, 0.0], [0.0, 0.0, 48.49]], "sites_fractional": [["Ga", 0.0057, 0.5036, 0.5768], ["Ga", 0.1642, 0.83, 0.579], ["Ga", 0.9983, 0.9953, 0.5788], ["Ga", 0.1584, 0.3225, 0.5773], ["Ga", 0.3327, 0.6627, 0.5773], ["Ga", 0.3387, 0.17, 0.5819], ["Ga", 0.5024, 0.5045, 0.5762], ["Ga", 0.6707, 0.8389, 0.5798], ["Ga", 0.4976, 0.9907, 0.5819], ["Ga", 0.6661, 0.3358, 0.5767], ["Ga", 0.8395, 0.6681, 0.5775], ["Ga", 0.8297, 0.1708, 0.5771], ["N", 0.17, 0.6682, 0.5644], ["N", 0.3347, 0.9996, 0.5683], ["N", 0.1689, 0.1604, 0.5663], ["N", 0.3288, 0.4917, 0.5652], ["N", 0.5021, 0.8306, 0.5657], ["N", 0.4992, 0.3355, 0.5651], ["N", 0.6732, 0.6731, 0.5654], ["N", 0.8352, 0.0059, 0.5657], ["N", 0.6593, 0.1632, 0.5662], ["N", 0.8366, 0.4993, 0.5646], ["N", 0.0024, 0.8318, 0.564], ["N", 0.9969, 0.3341, 0.564], ["Ga", 0.1672, 0.6675, 0.5246], ["Ga", 0.3338, 0.0002, 0.5266], ["Ga", 0.1675, 0.1651, 0.5257], ["Ga", 0.3323, 0.4987, 0.5248], ["Ga", 0.5008, 0.8337, 0.5254], ["Ga", 0.4987, 0.3328, 0.5249], ["Ga", 0.6684, 0.6687, 0.525], ["Ga", 0.8337, 0.0005, 0.5252], ["Ga", 0.6647, 0.1652, 0.5253], ["Ga", 0.8341, 0.5003, 0.5246], ["Ga", 0.0007, 0.8331, 0.5246], ["Ga", 0.9995, 0.3336, 0.5242], ["N", 0.0, 0.5, 0.5119], ["N", 0.1667, 0.8333, 0.5119], ["N", 0.0, 0.0, 0.5119], ["N", 0.1667, 0.3333, 0.5119], ["N", 0.3333, 0.6667, 0.5119], ["N", 0.3333, 0.1667, 0.5119], ["N", 0.5, 0.5, 0.5119], ["N", 0.6667, 0.8333, 0.5119], ["N", 0.5, 0.0, 0.5119], ["N", 0.6667, 0.3333, 0.5119], ["N", 0.8333, 0.6667, 0.5119], ["N", 0.8333, 0.1667, 0.5119], ["Ga", 0.0, 0.5, 0.4715], ["Ga", 0.1667, 0.8333, 0.4715], ["Ga", 0.0, 0.0, 0.4715], ["Ga", 0.1667, 0.3333, 0.4715], ["Ga", 0.3333, 0.6667, 0.4715], ["Ga", 0.3333, 0.1667, 0.4715], ["Ga", 0.5, 0.5, 0.4715], ["Ga", 0.6667, 0.8333, 0.4715], ["Ga", 0.5, 0.0, 0.4715], ["Ga", 0.6667, 0.3333, 0.4715], ["Ga", 0.8333, 0.6667, 0.4715], ["Ga", 0.8333, 0.1667, 0.4715], ["N", 0.1667, 0.6667, 0.4583], ["N", 0.3333, 1.0, 0.4583], ["N", 0.1667, 0.1667, 0.4583], ["N", 0.3333, 0.5, 0.4583], ["N", 0.5, 0.8333, 0.4583], ["N", 0.5, 0.3333, 0.4583], ["N", 0.6667, 0.6667, 0.4583], ["N", 0.8333, 1.0, 0.4583], ["N", 0.6667, 0.1667, 0.4583], ["N", 0.8333, 0.5, 0.4583], ["N", 0.0, 0.8333, 0.4583], ["N", 1.0, 0.3333, 0.4583], ["Ga", 0.1667, 0.6667, 0.4179], ["Ga", 0.3333, 1.0, 0.4179], ["Ga", 0.1667, 0.1667, 0.4179], ["Ga", 0.3333, 0.5, 0.4179], ["Ga", 0.5, 0.8333, 0.4179], ["Ga", 0.5, 0.3333, 0.4179], ["Ga", 0.6667, 0.6667, 0.4179], ["Ga", 0.8333, 1.0, 0.4179], ["Ga", 0.6667, 0.1667, 0.4179], ["Ga", 0.8333, 0.5, 0.4179], ["Ga", 0.0, 0.8333, 0.4179], ["Ga", 1.0, 0.3333, 0.4179], ["N", 0.0, 0.5, 0.4047], ["N", 0.1667, 0.8333, 0.4047], ["N", 0.0, 0.0, 0.4047], ["N", 0.1667, 0.3333, 0.4047], ["N", 0.3333, 0.6667, 0.4047], ["N", 0.3333, 0.1667, 0.4047], ["N", 0.5, 0.5, 0.4047], ["N", 0.6667, 0.8333, 0.4047], ["N", 0.5, 0.0, 0.4047], ["N", 0.6667, 0.3333, 0.4047], ["N", 0.8333, 0.6667, 0.4047], ["N", 0.8333, 0.1667, 0.4047], ["Ga", 0.0, 0.5, 0.3644], ["Ga", 0.1667, 0.8333, 0.3644], ["Ga", 0.0, 0.0, 0.3644], ["Ga", 0.1667, 0.3333, 0.3644], ["Ga", 0.3333, 0.6667, 0.3644], ["Ga", 0.3333, 0.1667, 0.3644], ["Ga", 0.5, 0.5, 0.3644], ["Ga", 0.6667, 0.8333, 0.3644], ["Ga", 0.5, 0.0, 0.3644], ["Ga", 0.6667, 0.3333, 0.3644], ["Ga", 0.8333, 0.6667, 0.3644], ["Ga", 0.8333, 0.1667, 0.3644], ["N", 0.1667, 0.6667, 0.3512], ["N", 0.3333, 1.0, 0.3512], ["N", 0.1667, 0.1667, 0.3512], ["N", 0.3333, 0.5, 0.3512], ["N", 0.5, 0.8333, 0.3512], ["N", 0.5, 0.3333, 0.3512], ["N", 0.6667, 0.6667, 0.3512], ["N", 0.8333, 1.0, 0.3512], ["N", 0.6667, 0.1667, 0.3512], ["N", 0.8333, 0.5, 0.3512], ["N", 0.0, 0.8333, 0.3512], ["N", 1.0, 0.3333, 0.3512], ["H", 0.3333, 1.0, 0.3301], ["H", 0.1667, 0.1667, 0.3301], ["H", 0.3333, 0.5, 0.3301], ["H", 0.5, 0.8333, 0.3301], ["H", 0.6667, 0.6667, 0.3301], ["H", 0.6667, 0.1667, 0.3301], ["H", 0.8333, 0.5, 0.3301], ["H", 0.0, 0.8333, 0.3301], ["H", 1.0, 0.3333, 0.3301], ["Ga", 0.9988, 0.4975, 0.9989], ["Ga", 0.1687, 0.8352, 0.9996], ["Ga", 0.0024, 0.0006, 0.0009], ["Ga", 0.1673, 0.3323, 0.0013], ["Ga", 0.3321, 0.6671, 0.0007], ["Ga", 0.3354, 0.1673, 0.0023], ["Ga", 0.4994, 0.5023, 0.0009], ["Ga", 0.6681, 0.8347, 0.9991], ["Ga", 0.5038, 0.0038, 0.0001], ["Ga", 0.6703, 0.3339, 0.9978], ["Ga", 0.8303, 0.6633, 0.0009], ["Ga", 0.8326, 0.1688, 0.9983], ["N", 0.1644, 0.6666, 0.0127], ["N", 0.3349, 0.0006, 0.014], ["N", 0.1692, 0.1667, 0.0147], ["N", 0.334, 0.5006, 0.0143], ["N", 0.5015, 0.835, 0.0124], ["N", 0.5038, 0.3365, 0.012], ["N", 0.6645, 0.668, 0.014], ["N", 0.8341, 0.002, 0.0122], ["N", 0.6683, 0.1688, 0.0134], ["N", 0.8337, 0.4987, 0.0133], ["N", 0.9996, 0.8314, 0.0127], ["N", 0.0003, 0.3316, 0.0132], ["Ga", 0.1655, 0.6662, 0.053], ["Ga", 0.3336, 0.9995, 0.0538], ["Ga", 0.1669, 0.1668, 0.0542], ["Ga", 0.3334, 0.5, 0.0539], ["Ga", 0.5005, 0.8337, 0.053], ["Ga", 0.5018, 0.3343, 0.053], ["Ga", 0.6664, 0.6673, 0.0537], ["Ga", 0.8331, 0.0009, 0.0529], ["Ga", 0.6673, 0.1674, 0.0531], ["Ga", 0.8334, 0.4992, 0.0531], ["Ga", 0.0001, 0.8328, 0.0532], ["Ga", 0.9994, 0.3329, 0.0531], ["N", 0.0, 0.5, 0.0668], ["N", 0.1667, 0.8333, 0.0668], ["N", 0.0, 0.0, 0.0668], ["N", 0.1667, 0.3333, 0.0668], ["N", 0.3333, 0.6667, 0.0668], ["N", 0.3333, 0.1667, 0.0668], ["N", 0.5, 0.5, 0.0668], ["N", 0.6667, 0.8333, 0.0668], ["N", 0.5, 0.0, 0.0668], ["N", 0.6667, 0.3333, 0.0668], ["N", 0.8333, 0.6667, 0.0668], ["N", 0.8333, 0.1667, 0.0668], ["Ga", 0.0, 0.5, 0.1071], ["Ga", 0.1667, 0.8333, 0.1071], ["Ga", 0.0, 0.0, 0.1071], ["Ga", 0.1667, 0.3333, 0.1071], ["Ga", 0.3333, 0.6667, 0.1071], ["Ga", 0.3333, 0.1667, 0.1071], ["Ga", 0.5, 0.5, 0.1071], ["Ga", 0.6667, 0.8333, 0.1071], ["Ga", 0.5, 0.0, 0.1071], ["Ga", 0.6667, 0.3333, 0.1071], ["Ga", 0.8333, 0.6667, 0.1071], ["Ga", 0.8333, 0.1667, 0.1071], ["N", 0.1667, 0.6667, 0.1203], ["N", 0.3333, 1.0, 0.1203], ["N", 0.1667, 0.1667, 0.1203], ["N", 0.3333, 0.5, 0.1203], ["N", 0.5, 0.8333, 0.1203], ["N", 0.5, 0.3333, 0.1203], ["N", 0.6667, 0.6667, 0.1203], ["N", 0.8333, 1.0, 0.1203], ["N", 0.6667, 0.1667, 0.1203], ["N", 0.8333, 0.5, 0.1203], ["N", 0.0, 0.8333, 0.1203], ["N", 1.0, 0.3333, 0.1203], ["Ga", 0.1667, 0.6667, 0.1607], ["Ga", 0.3333, 1.0, 0.1607], ["Ga", 0.1667, 0.1667, 0.1607], ["Ga", 0.3333, 0.5, 0.1607], ["Ga", 0.5, 0.8333, 0.1607], ["Ga", 0.5, 0.3333, 0.1607], ["Ga", 0.6667, 0.6667, 0.1607], ["Ga", 0.8333, 1.0, 0.1607], ["Ga", 0.6667, 0.1667, 0.1607], ["Ga", 0.8333, 0.5, 0.1607], ["Ga", 0.0, 0.8333, 0.1607], ["Ga", 1.0, 0.3333, 0.1607], ["N", 0.0, 0.5, 0.1739], ["N", 0.1667, 0.8333, 0.1739], ["N", 0.0, 0.0, 0.1739], ["N", 0.1667, 0.3333, 0.1739], ["N", 0.3333, 0.6667, 0.1739], ["N", 0.3333, 0.1667, 0.1739], ["N", 0.5, 0.5, 0.1739], ["N", 0.6667, 0.8333, 0.1739], ["N", 0.5, 0.0, 0.1739], ["N", 0.6667, 0.3333, 0.1739], ["N", 0.8333, 0.6667, 0.1739], ["N", 0.8333, 0.1667, 0.1739], ["Ga", 0.0, 0.5, 0.2142], ["Ga", 0.1667, 0.8333, 0.2142], ["Ga", 0.0, 0.0, 0.2142], ["Ga", 0.1667, 0.3333, 0.2142], ["Ga", 0.3333, 0.6667, 0.2142], ["Ga", 0.3333, 0.1667, 0.2142], ["Ga", 0.5, 0.5, 0.2142], ["Ga", 0.6667, 0.8333, 0.2142], ["Ga", 0.5, 0.0, 0.2142], ["Ga", 0.6667, 0.3333, 0.2142], ["Ga", 0.8333, 0.6667, 0.2142], ["Ga", 0.8333, 0.1667, 0.2142], ["N", 0.1667, 0.6667, 0.2274], ["N", 0.3333, 1.0, 0.2274], ["N", 0.1667, 0.1667, 0.2274], ["N", 0.3333, 0.5, 0.2274], ["N", 0.5, 0.8333, 0.2274], ["N", 0.5, 0.3333, 0.2274], ["N", 0.6667, 0.6667, 0.2274], ["N", 0.8333, 1.0, 0.2274], ["N", 0.6667, 0.1667, 0.2274], ["N", 0.8333, 0.5, 0.2274], ["N", 0.0, 0.8333, 0.2274], ["N", 1.0, 0.3333, 0.2274], ["H", 0.3333, 1.0, 0.2485], ["H", 0.1667, 0.1667, 0.2485], ["H", 0.3333, 0.5, 0.2485], ["H", 0.5, 0.8333, 0.2485], ["H", 0.6667, 0.6667, 0.2485], ["H", 0.6667, 0.1667, 0.2485], ["H", 0.8333, 0.5, 0.2485], ["H", 0.0, 0.8333, 0.2485], ["H", 1.0, 0.3333, 0.2485], ["O", 0.3272, 0.2088, 0.6782], ["O", 0.2133, 0.2912, 0.7897], ["N", 0.3818, 0.4232, 0.8466], ["O", 0.0457, 0.8486, 0.9084], ["O", 0.9852, 0.1319, 0.7641], ["O", 0.2395, 0.905, 0.6964], ["Ge", 0.1841, 0.0081, 0.9002], ["Ge", 0.4201, 0.0704, 0.8207], ["O", 0.7286, 0.1531, 0.7506], ["O", 0.1212, 0.7756, 0.6153], ["O", 0.5262, 0.2377, 0.8346], ["O", 0.6835, 0.8278, 0.9606], ["Ge", 0.1335, 0.5382, 0.8359], ["Ge", 0.6667, 0.671, 0.9486], ["O", 0.2914, 0.2833, 0.7329], ["O", 0.3281, 0.1539, 0.9625], ["O", 0.8263, 0.171, 0.8029], ["Ge", 0.6241, 0.2801, 0.8652], ["N", 0.0958, 0.471, 0.8711], ["O", 0.8479, 0.4703, 0.6538], ["O", 0.445, 0.9004, 0.6759], ["O", 0.5025, 0.7251, 0.6569], ["O", 0.9961, 0.7762, 0.6684], ["O", 0.8088, 0.175, 0.9603], ["O", 0.523, 0.0596, 0.7939], ["O", 0.2515, 0.695, 0.7214], ["O", 0.2945, 0.5019, 0.9135], ["O", 0.354, 0.9225, 0.8414], ["O", 0.8672, 0.6769, 0.7834], ["O", 0.8409, 0.6424, 0.8702], ["Ge", 0.9725, 0.0428, 0.7336], ["Ge", 0.1328, 0.0228, 0.8339], ["Ge", 0.5834, 0.1878, 0.6979], ["Ge", 0.8672, 0.106, 0.6755], ["O", 0.3013, 0.5198, 0.7544], ["Ge", 0.4425, 0.2549, 0.6503], ["O", 0.5537, 0.4369, 0.658], ["O", 0.1476, 0.6689, 0.9171], ["Ge", 0.307, 0.153, 0.714], ["O", 0.9596, 0.287, 0.663], ["O", 0.5963, 0.9039, 0.8507], ["Ge", 0.6737, 0.5577, 0.6348], ["O", 0.5885, 0.3917, 0.8846], ["Ge", 0.7364, 0.5392, 0.8989], ["O", 0.07, 0.2519, 0.611], ["O", 0.6993, 0.0407, 0.6629], ["Ge", 0.8319, 0.8728, 0.6368], ["O", 0.8558, 0.1591, 0.8653], ["Ge", 0.6955, 0.1772, 0.7846], ["O", 0.6764, 0.3282, 0.96], ["N", 0.4687, 0.1639, 0.7245], ["Ta", 0.6764, 0.4897, 0.7822], ["Ge", 0.2853, 0.7772, 0.6891], ["O", 0.0169, 0.4119, 0.7361], ["Ge", 0.844, 0.073, 0.9319], ["N", 0.1123, 0.0247, 0.7169], ["Ge", 0.9168, 0.3301, 0.8787], ["O", 0.2641, 0.0621, 0.8091], ["O", 0.4867, 0.4288, 0.7791], ["Ge", 0.4039, 0.5818, 0.6359], ["O", 0.6748, 0.6441, 0.9133], ["O", 0.4929, 0.531, 0.9604], ["O", 0.1597, 0.658, 0.6649], ["O", 0.0266, 0.6127, 0.828], ["Ge", 0.2188, 0.5928, 0.898], ["O", 0.041, 0.1126, 0.8279], ["O", 0.3661, 0.7351, 0.8829], ["Ge", 0.3556, 0.0121, 0.9486], ["Ge", 0.4121, 0.8065, 0.8506], ["O", 0.0291, 0.498, 0.6162], ["Ge", 0.861, 0.7204, 0.7482], ["O", 0.7179, 0.3477, 0.7829], ["O", 0.9895, 0.8541, 0.8299], ["O", 0.0734, 0.4015, 0.8126], ["O", 0.5879, 0.1228, 0.8799], ["O", 0.5317, 0.557, 0.614], ["Ge", 0.3167, 0.5001, 0.949], ["O", 0.7391, 0.7126, 0.6541], ["O", 0.1777, 0.1532, 0.9141], ["Ge", 0.1916, 0.3156, 0.6779], ["O", 0.7069, 0.5427, 0.8203], ["Ge", 0.8299, 0.3557, 0.9436], ["O", 0.9649, 0.9235, 0.6134], ["O", 0.9828, 0.4649, 0.9618], ["O", 0.6502, 0.363, 0.6142], ["O", 0.8809, 0.2825, 0.914], ["O", 0.3082, 0.6619, 0.8284], ["Ge", 0.9965, 0.3332, 0.6285], ["Ge", 0.0339, 0.7163, 0.9365], ["Ta", 0.0231, 0.219, 0.8004], ["O", 0.8354, 0.6308, 0.6155], ["O", 0.3232, 0.6423, 0.6141], ["N", 0.4651, 0.5299, 0.8422], ["O", 0.3422, 0.0252, 0.9132], ["Ge", 0.726, 0.3085, 0.6396], ["O", 0.3527, 0.1925, 0.6196], ["Ge", 0.1986, 0.5177, 0.7267], ["O", 0.3149, 0.6405, 0.9636], ["Ta", 0.8915, 0.6614, 0.8338], ["O", 0.501, 0.9697, 0.6192], ["O", 0.2511, 0.4821, 0.6957], ["Ta", 0.0166, 0.6555, 0.6432], ["Ge", 0.684, 0.0338, 0.8768], ["O", 0.5006, 0.0192, 0.9624], ["O", 0.6953, 0.8821, 0.618], ["O", 0.7809, 0.6314, 0.9647], ["Ge", 0.3259, 0.38, 0.7632], ["O", 0.7653, 0.282, 0.7023], ["N", 0.8999, 0.126, 0.7118], ["Ge", 0.0663, 0.8574, 0.7009], ["O", 0.7036, 0.5618, 0.7448], ["O", 0.8387, 0.4892, 0.9166], ["Ge", 0.1753, 0.1679, 0.9496], ["O", 0.0348, 0.0213, 0.9639], ["O", 0.6874, 0.9737, 0.9093], ["Ge", 0.8643, 0.2537, 0.7277], ["O", 0.8072, 0.3772, 0.8594], ["O", 0.2879, 0.4142, 0.6464], ["O", 0.2043, 0.8648, 0.9616], ["N", 0.2008, 0.3298, 0.9629], ["O", 0.9189, 0.9912, 0.6638], ["O", 0.2158, 0.0585, 0.8653], ["N", 0.5741, 0.203, 0.6605], ["Ge", 0.5474, 0.9, 0.647], ["O", 0.8114, 0.2373, 0.6179], ["O", 0.8457, 0.8677, 0.742], ["O", 0.9811, 0.7209, 0.7249]]}, "definitions": "The barrier for holes is the channel's valence edge less the insulator's, and that for electrons is the insulator's conduction edge less the channel's. By our own rule, the glass's valence edge passes over one filled level for every 20 anions, which in oxides usually puts it 0.2 to 0.7 eV under the highest, and with nitrogen can put it further. Its conduction edge passes over up to as many empty levels that are spread over fewer than ten atoms.", "notes_on_the_results": {"known_limit": "Against 12 measured cases on GaN and SiC, ten of this method's conduction edges were within about 0.8 eV, as often high as low. MgO's was about 3 eV too low, and that of an oxide of Al and Ti 1.5 eV too high. So a change in the barrier for electrons between insulators was no better than predicting none. "}, "run_times": ["r²SCAN and HSE06 on the channel's crystal (4 atoms): 11 s on 16 vCPUs (Intel Xeon).", "melt, quench and vibrations of the glass with PET-MAD, 6 runs (115 atoms): 1,172 to 1,412 s each on 4 vCPUs (Intel Xeon).", "r²SCAN relaxation of the glass in the DFT code, 6 runs (115 atoms): 197 to 1,191 s each on 16 vCPUs (AMD EPYC, Intel Xeon).", "levels of the glass in the DFT code, once with HSE06 and twice with dielectric-dependent PBE0, 6 runs (115 atoms): 576 to 759 s each on 16 vCPUs (Intel Xeon).", "melt and quench of the insulator on the channel with PET-MAD, 10 runs (295 atoms): 1,053 to 1,930 s each on 16 vCPUs (AMD EPYC, Intel Xeon).", "r²SCAN relaxation of the stack in the DFT code, 10 runs (385 atoms): 405 to 1,532 s each on 16 vCPUs (AMD EPYC, Intel Xeon)."]}